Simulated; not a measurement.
{"formula": "Ba2NpHfO6", "space_group": "C2/m", "property": "magnetic ground state among collinear orders", "method": {"name": "r²SCAN+U (U = 1 eV on Np)", "program": "dft", "known_error": "Our tests don't give its error for the magnetic order of a compound of Np or Pu, and it can choose the wrong order, or give one to a crystal that really has none."}, "notes": ["The moments are spins alone, and a site's is that within a sphere whose radius is about 0.4 of its atom's shortest bond.", "The values with spin–orbit coupling rest on a further run, with no atom moved and the spins started along c. All the others leave it out. A small change in an actinide's spin doesn't show that the coupling matters little.", "The moments on neptunium are the spins alone, without the orbital moment, which opposes the spin and is usually as large or larger. The real moments on neptunium, and their order, may be quite different, or they may vanish.", "With spin–orbit coupling a gap in r²SCAN+U is usually too narrow, so it needn't be nearer the real one than the gap without."], "caution": "Some of these results are doubtful; see the notes after them.", "structure": {"cell": {"a": 10.496, "b": 6.067, "c": 6.102, "beta": 125.39}, "sites": [["Ba", "4i", 0.2494, 0, 0.7459], ["Np", "2a", 0, 0, 0], ["Hf", "2d", 0, 0.5, 0.5], ["O", "4i", 0.2588, 0, 0.2017], ["O", "8j", 0.0303, 0.2577, 0.2896]], "relaxed_in": "r²SCAN+U (U = 1 eV on Np)", "starting_structure": "a calculated one from the Open Quantum Materials Database"}, "values": {"magnetic_order": "antiferromagnetic", "kind_of_order_is_decided_in_this_method": true, "net_moment_μB_per_formula_unit": 0.0, "site_moments_μB": {"Np": [2.6, -2.6]}, "with_spin_orbit": {"sizes_of_spin_moments_μB": {"Np": 2.47}}, "without_it_on_the_same_k_points": {"sizes_of_spin_moments_μB": {"Np": 2.6}}, "list_of_orders": [{"order": "the ground state's order (spins opposed in 2/5 of the Np–Np pairs at 6.07 Å and all at 6.10 Å)", "energy_meV_per_magnetic_atom": -0.8}, {"order": "spins opposed in 3/5 of the Np–Np pairs at 6.07 Å and none at 6.10 Å", "energy_meV_per_magnetic_atom": -0.7}, {"order": "spins opposed in 3/5 of the Np–Np pairs at 6.07 Å and all at 6.10 Å", "energy_meV_per_magnetic_atom": -0.1}, {"order": "parallel spins", "energy_meV_per_magnetic_atom": 0}]}, "ground_state": {"method": "r²SCAN+U", "program": "dft", "energy_above_hull_meV_per_atom": 14}, "notes_on_the_results": {"notes": ["By their coarse meshes of k-points, the list's energies can be several meV off.", "The lowest orders that were compared lie within 1 meV per magnetic atom of each other, so in this method the crystal would order only below about 10 K, if at all, unless other pairs of spins couple more strongly.", "The crystal's relaxation began in space group P-1 with 10 atoms in the primitive cell, and ended within 0.03 Å of the higher symmetry of space group C2/m.", "Spins are opposed in 2/5 of the Np–Np pairs at 6.07 Å and in all at 6.10 Å. With its spins parallel, the net moment is 3.00 μB per formula unit, which counts the spin outside the spheres too.", "This is the lowest state found from seven collinear starts. The list's distances and energies, per Np, are from rougher runs with fewer k-points, on the structure relaxed from parallel spins. With the two compared states relaxed and with the full k-points, this state lies 0.8 meV per Np below parallel spins. The list leaves out further states, from +0.1 up.", "The electrons with a U may settle in several states, and this is the lowest that a search found in this cell."]}}